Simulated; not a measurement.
{"formula": "Na3Sr3AlP4", "space_group": "P6_3mc", "property": "relaxed structure and formation energy", "method": {"name": "r²SCAN+rVV10", "program": "dft"}, "notes": ["A learned potential took the relaxation's first steps, and DFT finished it. No distortion of lower symmetry was looked for, except any that an order of spins or orbitals brings, so the crystal may be unstable against one.", "The hull is built from a list of measured and predicted phases of these elements, in the same method. Most of those were relaxed by a learned potential and then loosely by DFT, which in a few left the potential's cell as it was.", "A label such as P1 counts that element's sites, in the structure's order.", "Our list of phases has no other structure of this formula, so none was compared.", "The relaxed crystal is itself among the listed phases, one from the Materials Project.", "The gap in r²SCAN+rVV10 is typically 20 to 30% too narrow, by our tests."], "values": {"formation_energy_eV_per_atom": -1.01, "energy_above_hull_meV_per_atom": 0, "cohesive_energy_eV_per_atom": 3.48, "band_gap_eV": 1.4, "gap_is_direct": true, "least_direct_gap_eV": 1.4, "density_g_per_cm3": 2.88, "volume_Å3_per_atom": 25.32, "magnetic_order": "none", "dimensions_of_bonding": 3, "is_polar": true, "nearest_neighbours_Å": {"Al–P": 2.41, "Na–P": 2.88, "Sr–P": 3.1}, "neighbours": {"Na": "4 P (2 at 2.88, 1 at 2.99 and 1 at 3.25 Å) [NaP₄, with angles of 77, 101, 110 and 138°]", "Sr": "6 P at 3.10 to 3.46 Å, 1 Al at 3.22 Å and 2 Na at 3.40 Å [SrP₆ octahedron, uneven bonds, angles 72 to 100°]", "Al": "4 P (3 at 2.41 and 1 at 2.46 Å) [AlP₄ tetrahedron]", "P1": "1 Al at 2.46 Å, 6 Sr (3 at 3.13 and 3 at 3.46 Å) and 3 Na at 3.25 Å", "P2": "1 Al at 2.41 Å, 3 Na (2 at 2.88 and 1 at 2.99 Å) and 4 Sr (2 at 3.10 and 2 at 3.21 Å)"}, "shortest_distances_of_other_pairs_Å": {"Na–Na": 3.75, "Sr–Sr": 3.76, "Na–Al": 3.87}, "lowest_mixture_of_other_formulas": [{"formula": "NaSrP", "space_group": "P-62m", "share_of_atoms": 0.545, "formation_energy_eV_per_atom": -0.997, "structure_is_from": "the Materials Project"}, {"formula": "Sr3Al2P4", "space_group": "C2/c", "share_of_atoms": 0.273, "formation_energy_eV_per_atom": -1.194, "structure_is_from": "the Materials Project"}, {"formula": "Na3AlP2", "space_group": "Ibam", "share_of_atoms": 0.182, "formation_energy_eV_per_atom": -0.642, "structure_is_from": "the Materials Project"}], "energy_above_that_mixture_meV_per_atom": -24}, "structure": {"cell": {"a": 9.349, "c": 7.361}, "sites": [["Na", "6c", 0.1335, 0.8665, 0], ["Sr", "6c", 0.4757, 0.5243, 0.3325], ["Al", "2b", "1/3", "2/3", 0.7105], ["P", "2b", "1/3", "2/3", 0.0441], ["P", "6c", 0.1913, 0.8087, 0.6144]], "relaxed_in": "r²SCAN+rVV10", "before_relaxation": {"source": "a calculated one from the Materials Project", "space_group": "P6_3mc", "cell": {"a": 9.437, "c": 7.398}, "sites": [["Na", "6c", 0.1359, 0.8641, 0], ["Sr", "6c", 0.4759, 0.5241, 0.3284], ["Al", "2b", "1/3", "2/3", 0.7035], ["P", "2b", "1/3", "2/3", 0.0395], ["P", "6c", 0.1918, 0.8082, 0.6085]]}}, "notes_on_the_results": {"notes": ["Through its 4 P, Na shares faces with 2 Sr, edges with 2 Sr and 1 Al, and corners with 8 Na (Na–P–Na 81 to 119°), 8 Sr and 2 Al. Through its 6 P, Sr shares faces with 2 Na, 2 Sr and 1 Al, edges with 2 Na, 4 Sr and 1 Al, and corners with 8 Na, 8 Sr (Sr–P–Sr 129 to 142°) and 1 Al. Through its 4 P, Al shares faces with 3 Sr, edges with 3 Na and 3 Sr, and corners with 6 Na and 3 Sr.", "The formation energy is relative to bcc Na, fcc Sr (ferromagnetic in r²SCAN+rVV10, unlike the real metal; the moments lower that metal by about 8 meV per Sr atom), fcc Al and black P (measured enthalpies usually start from red P or else from white P, which lies higher).", "No moments survive from a start with parallel spins.", "The band gap is direct, at Γ."], "on_the_method": {"known_error": "On compounds with a large volume per atom in our tests, it missed measured formation enthalpies by 0.06 eV per atom and volumes by 1.7% on average. Its competing phases and elements may have used any of our builds. Put on one zero, their energies agreed within 0.13 meV per atom in nine of ten, but about one magnetic run in fifty ended in another state."}}, "run_times": {"relaxation_and_ground_state": ["The learned potential PET-MAD, first guess at the structure, which DFT may not use (22 atoms): 12 s on 4 vCPUs (AMD EPYC).", "r²SCAN+rVV10 single point, 2 runs (22 atoms): 16 s (80 k-points) and 21 s (3×3×3 k-mesh, spin-polarised) on 4 vCPUs (AMD EPYC).", "r²SCAN+rVV10 relaxation (22 atoms, 3×3×3 k-mesh, 5 steps): 10 s on 16 vCPUs (AMD EPYC).", "r²SCAN+rVV10 single point with band energies (22 atoms, 3×3×3 k-mesh, bands at 40 k-points): 22 s on 16 vCPUs (Intel Xeon).", "r²SCAN+rVV10 single point with band energies (22 atoms, 3×3×3 k-mesh, bands at 3 k-points): 13 s on 4 vCPUs (AMD EPYC).", "Together these used 13 vCPU-minutes."]}}